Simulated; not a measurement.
{"formula": "V4W3Mo4", "space_group": "I4/mmm", "property": "plasma frequency and Fermi velocity", "method": {"name": "r²SCAN", "program": "The DFT code and BoltzTraP2 26.3.1", "known_error": "In our tests on 28 metals, its plasma frequencies missed the measured ones by 13% in the median and were mostly too high, most of all in the magnets Fe and FeSn, at 1.7 and 2.6 times the measured."}, "notes": ["BoltzTraP2 interpolated the bands from 828 irreducible k-points. The sums over the Fermi surface are at 300 K, without spin–orbit coupling. The plasma frequency is Drude's, unscreened. All electrons are taken to have one mean free path λ, which isn't calculated. Correlations that make electrons heavier are left out."], "values": {"plasma_frequency_eV": 6.16, "rms_fermi_velocity_1e5_m_per_s": 6.13, "resistivity_times_mean_free_path_1e-16_ohm_m2": 9.06, "lowest_plasma_frequency_eV": 5.31, "highest_plasma_frequency_eV": 6.54, "resistivity_times_mean_free_path_along_best_axis_1e-16_ohm_m2": 8.01, "resistivity_times_mean_free_path_along_worst_axis_1e-16_ohm_m2": 12.3}, "structure": {"cell": {"a": 3.097, "c": 33.943}, "sites": [["V", "4e", 0, 0, 0.0914], ["V", "4e", 0, 0, 0.2721], ["W", "2a", 0, 0, 0], ["W", "4e", 0, 0, 0.3629], ["Mo", "4e", 0, 0, 0.1835], ["Mo", "4e", 0, 0, 0.453]], "relaxed_in": "r²SCAN", "starting_structure": "a calculated one from the Alexandria database"}, "ground_state": {"method": "r²SCAN", "program": "dft", "energy_above_hull_meV_per_atom": 18, "magnetic_order": "none"}, "notes_on_the_results": {"notes": ["The plasma frequency is 6.54 eV in the ab plane and 5.31 along c, with a root mean square of 6.16. On their own k-mesh, these sums have 0.57 states per eV and atom at the Fermi level.", "The resistivity times λ is 8.01 × 10⁻¹⁶ Ω m² in the ab plane and 12.3 along c, with a harmonic mean of 9.06."]}, "run_times": {"this_property": ["r²SCAN single point with band energies (11 atoms, 324 k-points, bands at 63 k-points): 9 s on 4 vCPUs (AMD EPYC).", "r²SCAN single point with band energies, 6 runs (11 atoms, 324 k-points): from 11 s (bands at 132 k-points) to 37 s (bands at 320 k-points) on 16 vCPUs (Intel Xeon), summing to 2.3 min.", "BoltzTraP2, band interpolation and Boltzmann transport, 4 runs (11 atoms, 13 bands): from 7 s (63 irreducible k-points) to 12 s (828 irreducible k-points) on 4 vCPUs (AMD EPYC), summing to 37 s.", "Together these used 40 vCPU-minutes."]}}